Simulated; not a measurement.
{"formula": "CaMg6Cu6", "space_group": "Immm", "property": "electric field gradients and quadrupole couplings", "method": {"name": "r²SCAN", "program": "dft", "known_error": "In our tests on 74 crystals, 83 quadrupole couplings of various elements lay typically 10% from the measured ones, and within 25% four times in five, though small ones can be far off."}, "notes": ["The gradients are for atoms at rest. Vzz is the tensor's principal value of largest size. A coupling is the size of eQVzz/h, for the isotope's tabulated quadrupole moment Q (Stone, IAEA, INDC(NDS)-0833, 2021). A site's number counts its element's sites in the structure's order."], "caution": "Some of these results are doubtful; see the notes after them.", "structure": {"cell": {"a": 5.172, "b": 9.129, "c": 9.198}, "sites": [["Ca", "2a", 0, 0, 0], ["Mg", "4g", 0, 0.3375, 0], ["Mg", "4i", 0, 0, 0.3477], ["Mg", "4j", 0.5, 0, 0.1903], ["Cu", "4h", 0, 0.268, 0.5], ["Cu", "8k", 0.25, 0.25, 0.25]], "relaxed_in": "r²SCAN", "starting_structure": "a calculated one from the Alexandria database"}, "values": {"sites": {"Ca": {"Vzz_1e21_V_per_m2": 0.5, "asymmetry": 0.99, "isotope": "43Ca", "quadrupole_coupling_size_MHz": 0.496, "highest_NQR_line_MHz": 0.095}, "Mg1": {"Vzz_1e21_V_per_m2": 1.66, "asymmetry": 0.12, "isotope": "25Mg", "quadrupole_coupling_size_MHz": 8.0, "highest_NQR_line_MHz": 2.39}, "Mg2": {"Vzz_1e21_V_per_m2": -1.15, "asymmetry": 0.11, "isotope": "25Mg", "quadrupole_coupling_size_MHz": 5.55, "highest_NQR_line_MHz": 1.66}, "Mg3": {"Vzz_1e21_V_per_m2": -1.8, "asymmetry": 0.17, "isotope": "25Mg", "quadrupole_coupling_size_MHz": 8.65, "highest_NQR_line_MHz": 2.58}, "Cu1": {"Vzz_1e21_V_per_m2": -3.57, "asymmetry": 0.64, "Vzz_axis": "along c", "isotope": "63Cu", "quadrupole_coupling_size_MHz": 19.0, "highest_NQR_line_MHz": 10.1}, "Cu2": {"Vzz_1e21_V_per_m2": 3.51, "asymmetry": 0.81, "Vzz_axis": "at 84° to its shortest bond (to Cu)", "isotope": "63Cu", "quadrupole_coupling_size_MHz": 18.7, "highest_NQR_line_MHz": 10.3}}}, "ground_state": {"method": "r²SCAN", "program": "dft", "energy_above_hull_meV_per_atom": 42, "magnetic_order": "none"}, "notes_on_the_results": {"notes": ["By Löwdin's projections, Cu1's d orbitals hold 9.83 electrons, and dxy + dx²−y² − (dxz + dyz)/2 − dz² is +0.01, with z along the axis of Vzz; Cu2's d orbitals hold 9.83 electrons, and dxy + dx²−y² − (dxz + dyz)/2 − dz² is −0.01, with z along the axis of Vzz. These counts move charge from anions to cations, so they compare only between sites with like neighbours, and to about 0.03 electron. A positive imbalance makes Vzz more positive, but uneven p orbitals, which aren't counted, often outweigh it.", "At Ca, Mg1, Mg2 and Mg3, a coarser mesh of k-points may change the gradient by up to a quarter, or by 0.04 × 10²¹ V/m² where it is small.", "Where the asymmetry is near 1, Vzz's sign and axis say little."]}, "run_times": {"this_property": ["r²SCAN single point with electric field gradients, 2 runs (13 atoms): 13 s (500 k-points) and 17 s (864 k-points) on 16 vCPUs (AMD EPYC).", "r²SCAN single point (13 atoms, 500 k-points): 17 s on 16 vCPUs (AMD EPYC).", "Together these used 13 vCPU-minutes."]}}